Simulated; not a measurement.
{"series": "XPS shifts: split H₂ molecules in amorphous InGaZnO₄ of low density (5.53 g/cm³)", "what_changes": "the site", "about": "These values are gathered from the members' own records, and the series may have further members that aren't given here. A pair of members is compared in the methods that have both. The methods disagree on it if two put it in opposite orders, each by more than any stated margin, and it's otherwise too close to tell if one is within that margin. Signs are counted likewise. A percentage is null where the mean size is within the margin. Agreement between methods doesn't show that they're right.", "quantities": [{"quantity": "the change from the perfect film in the mean initial-state shift of the O other than a hydroxyl's within 4 Å of the defect at charge 0, in eV", "methods_and_checks": ["Plane-wave PAW DFT in VASP 6.6.1, with the potentials In_d, Ga_d_GW, Zn, O and H, at 450 eV, in a periodic amorphous cell of about 72 metal atoms, made self-consistent at the one k-point (¼, ¼, ¼). Each run begins with a rough one in PBEsol, which in a charged cell gives a BRMIX warning, as it starts from neutral atoms. Every run is a single point at a structure that r²SCAN relaxed in our DFT code, in a cell that a learned potential had quenched. A defect's structure is a minimum from a search about one site. It needn't be the lowest there, nor its charge the stable one. The cell has one defect for about 100 O, and a uniform background cancels any charge. Its O are matched to the perfect film's by the least movement, which also names any vacant site, and a distance from the defect is from the nearest of that site and its H. r²SCAN and LAK are meta-GGAs, and HSE06 is a screened hybrid. A shift is a core electron's binding energy, as XPS sees it, less its element's mean in the perfect cell. An initial-state shift has no hole, and is that of the depth of r²SCAN's 1s level, for the metals too. A shift with the hole comes from the cost in total energy of taking an electron from one atom's O 1s, In 3d, Ga 2p or Zn 2p shell and out of the cell, while the valence electrons relax, without spin, and the atoms and the other core electrons are held. That cost less the 1s level's depth is set against its mean over eight O, or two atoms of that metal, drawn at random from the perfect cell, and the difference is added to the initial-state shift. A defect's cell is aligned with the perfect one on the levels of the half of the atoms that lie furthest from the defect. The atoms described are any hydroxyl's O, the nearest metal to any H on metal and, where electrons are trapped, the nearby metal or pair of metals whose spheres gain most s electrons in r²SCAN. Beside an H, those must also match the metals that hold the electrons in our DFT code. If that leaves no O or no metal, the most changed one is added, which is that within 4 Å whose 1s level the defect moves most, up or down. In, Ga and Zn count as bonded to O within 2.65, 2.35 and 2.5 Å, and to H within 2.45, 2.2 and 2.25, and H to O within 1.3. An initial-state shift can have the wrong sign beside a defect: in our first 450 or so defects, r²SCAN's hole added 0.4 to 1.0 eV at a hydroxyl, and took 0.3 to 1.0 eV from a metal with trapped electrons, 0.2 ± 0.1 from a hydride's metal and 0.1 ± 0.2 from an O beside a vacancy. Beside a charged defect that was alone, with no free carriers, the shifts would be roughly 0.2 eV higher for each positive charge and lower for each negative one, which can be 100% of them, and that isn't added. The few drawn atoms leave the zero of the shifts with a hole unsure by about 0.04 eV, or 8% of a shift of 0.5 eV. In five defects' cells, a cutoff of 600 eV or four k-points moved r²SCAN's shifts by at most 0.01 eV, or 2% of their mean size. Between gases, such shifts were within about 5% of those of PySCF with all electrons, though each metal had only two or three gases. No larger cell was tried, and no second code has repeated a film. Against hydroxyls' measured O 1s shifts in eight crystalline hydroxides and oxyhydroxides, r²SCAN's were 14% (0.16 eV) off on average, mostly too small, which passes our bar of 25%. LAK's and HSE06's were 12% off. In amorphous InGaZnO₄, ZnGa₂O₄ and ZnAl₂O₄, seven separations of O 1s from a metal's line, less the same in that metal's own oxide, were 92% (0.23 eV) off in r²SCAN, which misses that bar, though the sources themselves scatter by 0.1 to 0.3 eV. The shifts of metal–metal bonds in GaSe and InSe had the right sign and were 33% too small, but are too few for a test. No shift at a vacancy or a hydride was checked."], "members": [{"member": "cell 2, site 116", "r²SCAN": -0.03}, {"member": "cell 3, site 116", "r²SCAN": 0.01}]}, {"quantity": "the change from the perfect film in the number of the cell's O other than a hydroxyl's with an initial-state shift of over +0.8 eV at charge 0", "methods_and_checks": ["Plane-wave PAW DFT in VASP 6.6.1, with the potentials In_d, Ga_d_GW, Zn, O and H, at 450 eV, in a periodic amorphous cell of about 72 metal atoms, made self-consistent at the one k-point (¼, ¼, ¼). Each run begins with a rough one in PBEsol, which in a charged cell gives a BRMIX warning, as it starts from neutral atoms. Every run is a single point at a structure that r²SCAN relaxed in our DFT code, in a cell that a learned potential had quenched. A defect's structure is a minimum from a search about one site. It needn't be the lowest there, nor its charge the stable one. The cell has one defect for about 100 O, and a uniform background cancels any charge. Its O are matched to the perfect film's by the least movement, which also names any vacant site, and a distance from the defect is from the nearest of that site and its H. r²SCAN and LAK are meta-GGAs, and HSE06 is a screened hybrid. A shift is a core electron's binding energy, as XPS sees it, less its element's mean in the perfect cell. An initial-state shift has no hole, and is that of the depth of r²SCAN's 1s level, for the metals too. A shift with the hole comes from the cost in total energy of taking an electron from one atom's O 1s, In 3d, Ga 2p or Zn 2p shell and out of the cell, while the valence electrons relax, without spin, and the atoms and the other core electrons are held. That cost less the 1s level's depth is set against its mean over eight O, or two atoms of that metal, drawn at random from the perfect cell, and the difference is added to the initial-state shift. A defect's cell is aligned with the perfect one on the levels of the half of the atoms that lie furthest from the defect. The atoms described are any hydroxyl's O, the nearest metal to any H on metal and, where electrons are trapped, the nearby metal or pair of metals whose spheres gain most s electrons in r²SCAN. Beside an H, those must also match the metals that hold the electrons in our DFT code. If that leaves no O or no metal, the most changed one is added, which is that within 4 Å whose 1s level the defect moves most, up or down. In, Ga and Zn count as bonded to O within 2.65, 2.35 and 2.5 Å, and to H within 2.45, 2.2 and 2.25, and H to O within 1.3. An initial-state shift can have the wrong sign beside a defect: in our first 450 or so defects, r²SCAN's hole added 0.4 to 1.0 eV at a hydroxyl, and took 0.3 to 1.0 eV from a metal with trapped electrons, 0.2 ± 0.1 from a hydride's metal and 0.1 ± 0.2 from an O beside a vacancy. Beside a charged defect that was alone, with no free carriers, the shifts would be roughly 0.2 eV higher for each positive charge and lower for each negative one, which can be 100% of them, and that isn't added. The few drawn atoms leave the zero of the shifts with a hole unsure by about 0.04 eV, or 8% of a shift of 0.5 eV. In five defects' cells, a cutoff of 600 eV or four k-points moved r²SCAN's shifts by at most 0.01 eV, or 2% of their mean size. Between gases, such shifts were within about 5% of those of PySCF with all electrons, though each metal had only two or three gases. No larger cell was tried, and no second code has repeated a film. Against hydroxyls' measured O 1s shifts in eight crystalline hydroxides and oxyhydroxides, r²SCAN's were 14% (0.16 eV) off on average, mostly too small, which passes our bar of 25%. LAK's and HSE06's were 12% off. In amorphous InGaZnO₄, ZnGa₂O₄ and ZnAl₂O₄, seven separations of O 1s from a metal's line, less the same in that metal's own oxide, were 92% (0.23 eV) off in r²SCAN, which misses that bar, though the sources themselves scatter by 0.1 to 0.3 eV. The shifts of metal–metal bonds in GaSe and InSe had the right sign and were 33% too small, but are too few for a test. No shift at a vacancy or a hydride was checked."], "members": [{"member": "cell 2, site 116", "r²SCAN": 0.0}, {"member": "cell 3, site 116", "r²SCAN": 0.0}]}, {"quantity": "the O 1s shift of a hydroxyl's O at charge 0, with the hole, in eV", "methods_and_checks": ["Plane-wave PAW DFT in VASP 6.6.1, with the potentials In_d, Ga_d_GW, Zn, O and H, at 450 eV, in a periodic amorphous cell of about 72 metal atoms, made self-consistent at the one k-point (¼, ¼, ¼). Each run begins with a rough one in PBEsol, which in a charged cell gives a BRMIX warning, as it starts from neutral atoms. Every run is a single point at a structure that r²SCAN relaxed in our DFT code, in a cell that a learned potential had quenched. A defect's structure is a minimum from a search about one site. It needn't be the lowest there, nor its charge the stable one. The cell has one defect for about 100 O, and a uniform background cancels any charge. Its O are matched to the perfect film's by the least movement, which also names any vacant site, and a distance from the defect is from the nearest of that site and its H. r²SCAN and LAK are meta-GGAs, and HSE06 is a screened hybrid. A shift is a core electron's binding energy, as XPS sees it, less its element's mean in the perfect cell. An initial-state shift has no hole, and is that of the depth of r²SCAN's 1s level, for the metals too. A shift with the hole comes from the cost in total energy of taking an electron from one atom's O 1s, In 3d, Ga 2p or Zn 2p shell and out of the cell, while the valence electrons relax, without spin, and the atoms and the other core electrons are held. That cost less the 1s level's depth is set against its mean over eight O, or two atoms of that metal, drawn at random from the perfect cell, and the difference is added to the initial-state shift. A defect's cell is aligned with the perfect one on the levels of the half of the atoms that lie furthest from the defect. The atoms described are any hydroxyl's O, the nearest metal to any H on metal and, where electrons are trapped, the nearby metal or pair of metals whose spheres gain most s electrons in r²SCAN. Beside an H, those must also match the metals that hold the electrons in our DFT code. If that leaves no O or no metal, the most changed one is added, which is that within 4 Å whose 1s level the defect moves most, up or down. In, Ga and Zn count as bonded to O within 2.65, 2.35 and 2.5 Å, and to H within 2.45, 2.2 and 2.25, and H to O within 1.3. An initial-state shift can have the wrong sign beside a defect: in our first 450 or so defects, r²SCAN's hole added 0.4 to 1.0 eV at a hydroxyl, and took 0.3 to 1.0 eV from a metal with trapped electrons, 0.2 ± 0.1 from a hydride's metal and 0.1 ± 0.2 from an O beside a vacancy. Beside a charged defect that was alone, with no free carriers, the shifts would be roughly 0.2 eV higher for each positive charge and lower for each negative one, which can be 100% of them, and that isn't added. The few drawn atoms leave the zero of the shifts with a hole unsure by about 0.04 eV, or 8% of a shift of 0.5 eV. In five defects' cells, a cutoff of 600 eV or four k-points moved r²SCAN's shifts by at most 0.01 eV, or 2% of their mean size. Between gases, such shifts were within about 5% of those of PySCF with all electrons, though each metal had only two or three gases. No larger cell was tried, and no second code has repeated a film. Against hydroxyls' measured O 1s shifts in eight crystalline hydroxides and oxyhydroxides, r²SCAN's were 14% (0.16 eV) off on average, mostly too small, which passes our bar of 25%. LAK's and HSE06's were 12% off. In amorphous InGaZnO₄, ZnGa₂O₄ and ZnAl₂O₄, seven separations of O 1s from a metal's line, less the same in that metal's own oxide, were 92% (0.23 eV) off in r²SCAN, which misses that bar, though the sources themselves scatter by 0.1 to 0.3 eV. The shifts of metal–metal bonds in GaSe and InSe had the right sign and were 33% too small, but are too few for a test. No shift at a vacancy or a hydride was checked."], "members": [{"member": "cell 2, site 116, O 148 (Ga2Zn)", "r²SCAN": 1.4, "LAK": 1.49, "HSE06": 1.4}, {"member": "cell 3, site 116, O 116 (GaZn)", "r²SCAN": 1.12, "LAK": 1.2, "HSE06": 1.12}], "agreement": {"margin": 0.05, "all methods": {"on_each_member's_sign": {"agree": 2, "disagree": 0}, "on_each_pair's_order": {"agree": 1, "disagree": 0}}, "LAK against r²SCAN": {"on_each_member's_sign": {"agree": 2, "disagree": 0}, "on_each_pair's_order": {"agree": 1, "disagree": 0}, "mean_difference": 0.085, "mean_absolute_difference_as_percent_of_the_mean_size": 6.7, "mean_absolute_difference_in_changes_between_members_as_percent_of_their_mean_size": 3.6}, "HSE06 against r²SCAN": {"on_each_member's_sign": {"agree": 2, "disagree": 0}, "on_each_pair's_order": {"agree": 1, "disagree": 0}, "mean_difference": 0.0, "mean_absolute_difference_as_percent_of_the_mean_size": 0.0, "mean_absolute_difference_in_changes_between_members_as_percent_of_their_mean_size": 0.0}}}, {"quantity": "the Zn 2p shift of the nearest metal to an H on metal at charge 0, with the hole, in eV", "methods_and_checks": ["Plane-wave PAW DFT in VASP 6.6.1, with the potentials In_d, Ga_d_GW, Zn, O and H, at 450 eV, in a periodic amorphous cell of about 72 metal atoms, made self-consistent at the one k-point (¼, ¼, ¼). Each run begins with a rough one in PBEsol, which in a charged cell gives a BRMIX warning, as it starts from neutral atoms. Every run is a single point at a structure that r²SCAN relaxed in our DFT code, in a cell that a learned potential had quenched. A defect's structure is a minimum from a search about one site. It needn't be the lowest there, nor its charge the stable one. The cell has one defect for about 100 O, and a uniform background cancels any charge. Its O are matched to the perfect film's by the least movement, which also names any vacant site, and a distance from the defect is from the nearest of that site and its H. r²SCAN and LAK are meta-GGAs, and HSE06 is a screened hybrid. A shift is a core electron's binding energy, as XPS sees it, less its element's mean in the perfect cell. An initial-state shift has no hole, and is that of the depth of r²SCAN's 1s level, for the metals too. A shift with the hole comes from the cost in total energy of taking an electron from one atom's O 1s, In 3d, Ga 2p or Zn 2p shell and out of the cell, while the valence electrons relax, without spin, and the atoms and the other core electrons are held. That cost less the 1s level's depth is set against its mean over eight O, or two atoms of that metal, drawn at random from the perfect cell, and the difference is added to the initial-state shift. A defect's cell is aligned with the perfect one on the levels of the half of the atoms that lie furthest from the defect. The atoms described are any hydroxyl's O, the nearest metal to any H on metal and, where electrons are trapped, the nearby metal or pair of metals whose spheres gain most s electrons in r²SCAN. Beside an H, those must also match the metals that hold the electrons in our DFT code. If that leaves no O or no metal, the most changed one is added, which is that within 4 Å whose 1s level the defect moves most, up or down. In, Ga and Zn count as bonded to O within 2.65, 2.35 and 2.5 Å, and to H within 2.45, 2.2 and 2.25, and H to O within 1.3. An initial-state shift can have the wrong sign beside a defect: in our first 450 or so defects, r²SCAN's hole added 0.4 to 1.0 eV at a hydroxyl, and took 0.3 to 1.0 eV from a metal with trapped electrons, 0.2 ± 0.1 from a hydride's metal and 0.1 ± 0.2 from an O beside a vacancy. Beside a charged defect that was alone, with no free carriers, the shifts would be roughly 0.2 eV higher for each positive charge and lower for each negative one, which can be 100% of them, and that isn't added. The few drawn atoms leave the zero of the shifts with a hole unsure by about 0.04 eV, or 8% of a shift of 0.5 eV. In five defects' cells, a cutoff of 600 eV or four k-points moved r²SCAN's shifts by at most 0.01 eV, or 2% of their mean size. Between gases, such shifts were within about 5% of those of PySCF with all electrons, though each metal had only two or three gases. No larger cell was tried, and no second code has repeated a film. Against hydroxyls' measured O 1s shifts in eight crystalline hydroxides and oxyhydroxides, r²SCAN's were 14% (0.16 eV) off on average, mostly too small, which passes our bar of 25%. LAK's and HSE06's were 12% off. In amorphous InGaZnO₄, ZnGa₂O₄ and ZnAl₂O₄, seven separations of O 1s from a metal's line, less the same in that metal's own oxide, were 92% (0.23 eV) off in r²SCAN, which misses that bar, though the sources themselves scatter by 0.1 to 0.3 eV. The shifts of metal–metal bonds in GaSe and InSe had the right sign and were 33% too small, but are too few for a test. No shift at a vacancy or a hydride was checked."], "members": [{"member": "cell 2, site 116, Zn 64 (3 O and 1 H)", "r²SCAN": -0.3, "LAK": -0.36, "HSE06": -0.36}, {"member": "cell 3, site 116, Zn 60 (3 O and 1 H)", "r²SCAN": -0.07, "LAK": -0.13, "HSE06": -0.09}], "agreement": {"margin": 0.05, "all methods": {"on_each_member's_sign": {"agree": 2, "disagree": 0}, "on_each_pair's_order": {"agree": 1, "disagree": 0}}, "LAK against r²SCAN": {"on_each_member's_sign": {"agree": 2, "disagree": 0}, "on_each_pair's_order": {"agree": 1, "disagree": 0}, "mean_difference": -0.06, "mean_absolute_difference_as_percent_of_the_mean_size": 32.4, "mean_absolute_difference_in_changes_between_members_as_percent_of_their_mean_size": 0.0}, "HSE06 against r²SCAN": {"on_each_member's_sign": {"agree": 2, "disagree": 0}, "on_each_pair's_order": {"agree": 1, "disagree": 0}, "mean_difference": -0.04, "mean_absolute_difference_as_percent_of_the_mean_size": 21.6, "mean_absolute_difference_in_changes_between_members_as_percent_of_their_mean_size": 17.4}}}]}